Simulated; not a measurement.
{"formula": "SrAg2Te2", "space_group": "C2/c", "property": "Bader charges", "method": {"name": "r²SCAN+rVV10, with Bader's analysis of the density", "program": "our DFT code", "known_error": "In our tests on over 100 crystals, our DFT code's and VASP's mean charges of an element differed by 0.01 e in the median, and by about 0.3 e at most, in perchlorates, where our DFT code's match a calculation with all the electrons."}, "notes": ["Sites are numbered by element in the order of the structure's list, and are given only where an element's atoms differ by 0.05 e or more.", "A Bader charge is not an oxidation state: in a salt it's usually smaller, and in an alloy it also counts how the atoms share the space.", "Our own script averages the atoms' charges, and gives any maximum of the density on a bond between two like atoms of a non-metal or metalloid to those atoms.", "The values leave out spin–orbit coupling.", "The remaining notes are on the crystal's structure and ground state.", "r²SCAN+rVV10 puts Cu's and Ag's filled d levels too high, so such a compound's gap is typically 0.6 to 1.1 eV too narrow, and can close."], "caution": "The crystal's structure or ground state is in some doubt; see the notes after the results.", "values": {"mean_charges_e": {"Ag": 0.14, "Sr": 1.48, "Te": -0.89}, "charges_of_unlike_sites_e": {"Te1": -1.02, "Te2": -0.75}, "mean_basin_volumes_Å3": {"Ag": 23.2, "Sr": 20.6, "Te": 42.3}}, "structure": {"cell": {"a": 4.96, "b": 18.001, "c": 6.793, "beta": 91.13}, "sites": [["Ag", "8f", 0.2527, 0.0596, 0.1347], ["Sr", "4e", 0, 0.3113, 0.25], ["Te", "4e", 0, 0.6893, 0.25], ["Te", "4e", 0, 0.9301, 0.25]], "relaxed_in": "r²SCAN+rVV10", "starting_structure": "a calculated one from the Alexandria database"}, "ground_state": {"method": "r²SCAN+rVV10", "program": "our DFT code", "energy_above_hull_meV_per_atom": 92, "magnetic_order": "none"}, "notes_on_the_results": {"notes": ["The remaining notes are on the crystal's structure and ground state.", "Another structure of this formula, one from OQMD in space group P-3m1, lies 71 meV per atom below the crystal."]}, "run_times": {"this_property": ["Our DFT code, r²SCAN+rVV10 single point with Bader charges (10 atoms, 120 k-points): 25 s on 4 vCPUs (AMD EPYC)."]}}